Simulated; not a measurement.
{"formula": "C7H5F2NO", "space_group": "P2_1/c", "property": "electric field gradients and quadrupole couplings", "method": {"name": "r²SCAN+rVV10", "program": "dft", "known_error": "In our tests on 74 crystals, 83 quadrupole couplings of various elements lay typically 10% from the measured ones, and within 25% four times in five, though small ones can be far off."}, "notes": ["The gradients are for atoms at rest. Vzz is the tensor's principal value of largest size. A coupling is the size of eQVzz/h, for the isotope's tabulated quadrupole moment Q (Stone, IAEA, INDC(NDS)-0833, 2021). A site's number counts its element's sites in the structure's order.", "Our tests had no ²H, and no ¹⁴N in a molecule. Where water or a CH₃, NH₃ or NH₄ group turns, a measured coupling is an average, and can be far smaller.", "The remaining notes are on the crystal's structure and ground state.", "In a crystal of molecules, the gap in r²SCAN+rVV10 was typically 35 to 45% narrower than by G₀W₀ in our tests."], "caution": "Some of these results are doubtful; see the notes after them.", "structure": {"cell": {"a": 5.128, "b": 12.19, "c": 11.312, "beta": 117.65}, "sites": [["C", "4e", 0.0584, 0.1653, 0.0508], ["C", "4e", 0.1109, 0.2189, 0.5996], ["C", "4e", 0.0885, 0.5406, 0.8841], ["C", "4e", 0.1225, 0.6457, 0.934], ["C", "4e", 0.1923, 0.0047, 0.7042], ["C", "4e", 0.3873, 0.1779, 0.6883], ["C", "4e", 0.4336, 0.0732, 0.7407], ["H", "4e", 0.2227, 0.5772, 0.2452], ["H", "4e", 0.2159, 0.0402, 0.985], ["H", "4e", 0.2774, 0.0127, 0.4152], ["H", "4e", 0.4273, 0.1594, 0.0209], ["H", "4e", 0.3455, 0.5479, 0.6904], ["O", "4e", 0.1541, 0.614, 0.4523], ["N", "4e", 0.2439, 0.121, 0.0121], ["F", "4e", 0.3957, 0.6784, 0.0224], ["F", "4e", 0.3771, 0.7557, 0.2724]], "relaxed_in": "r²SCAN+rVV10", "starting_structure": "a measured one from the Crystallography Open Database"}, "values": {"sites": {"C1": {"Vzz_1e21_V_per_m2": 3.28, "asymmetry": 0.14}, "C2": {"Vzz_1e21_V_per_m2": 0.85, "asymmetry": 0.61}, "C3": {"Vzz_1e21_V_per_m2": 1.95, "asymmetry": 0.32}, "C4": {"Vzz_1e21_V_per_m2": -4.24, "asymmetry": 0.88}, "C5": {"Vzz_1e21_V_per_m2": 3.44, "asymmetry": 0.13}, "C6": {"Vzz_1e21_V_per_m2": -4.22, "asymmetry": 0.85}, "C7": {"Vzz_1e21_V_per_m2": 2.1, "asymmetry": 0.33}, "H1": {"Vzz_1e21_V_per_m2": 2.86, "asymmetry": 0.06, "isotope": "2H", "quadrupole_coupling_size_MHz": 0.198, "highest_NQR_line_MHz": 0.151}, "H2": {"Vzz_1e21_V_per_m2": 3.02, "asymmetry": 0.18, "isotope": "2H", "quadrupole_coupling_size_MHz": 0.209, "highest_NQR_line_MHz": 0.166}, "H3": {"Vzz_1e21_V_per_m2": 2.91, "asymmetry": 0.08, "isotope": "2H", "quadrupole_coupling_size_MHz": 0.201, "highest_NQR_line_MHz": 0.155}, "H4": {"Vzz_1e21_V_per_m2": 3.43, "asymmetry": 0.16, "isotope": "2H", "quadrupole_coupling_size_MHz": 0.237, "highest_NQR_line_MHz": 0.187}, "H5": {"Vzz_1e21_V_per_m2": 2.93, "asymmetry": 0.08, "isotope": "2H", "quadrupole_coupling_size_MHz": 0.202, "highest_NQR_line_MHz": 0.156}, "O": {"Vzz_1e21_V_per_m2": -13.7, "asymmetry": 0.5, "isotope": "17O", "quadrupole_coupling_size_MHz": 8.48, "highest_NQR_line_MHz": 2.44}, "N": {"Vzz_1e21_V_per_m2": -6.1, "asymmetry": 0.34, "Vzz_axis": "at 86° to the line to its nearest atom, an H", "isotope": "14N", "quadrupole_coupling_size_MHz": 3.02, "highest_NQR_line_MHz": 2.51}, "F1": {"Vzz_1e21_V_per_m2": 27.5, "asymmetry": 0.19}, "F2": {"Vzz_1e21_V_per_m2": 27.5, "asymmetry": 0.18}}}, "ground_state": {"method": "r²SCAN+rVV10", "program": "dft", "energy_above_hull_meV_per_atom": 283, "magnetic_order": "none"}, "notes_on_the_results": {"notes": ["By Löwdin's projections, N's p orbital along the axis of Vzz holds 1.61 electrons, and the two across it 1.30 each on average. These counts move charge from anions to cations, so they compare only between sites with like neighbours, and to about 0.03 electron. In our tests such counts followed large changes of a gradient, but not always those of about 10%.", "Where the asymmetry is near 1, Vzz's sign and axis say little.", "The remaining notes are on the crystal's structure and ground state.", "Its volume ends 8% smaller than in the measured structure from which it began. The calculation leaves out thermal and zero-point expansion."]}, "run_times": {"this_property": ["r²SCAN+rVV10 single point with electric field gradients (64 atoms, 72 k-points): 33 s on 16 vCPUs (Intel Xeon).", "r²SCAN+rVV10 single point (64 atoms, 72 k-points): 67 s on 16 vCPUs (Intel Xeon).", "Together these used 27 vCPU-minutes."]}}